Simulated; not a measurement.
{"material": "amorphous Al₇₆Hf₁₇Si₇ oxynitride with 8% N", "family": "amorphous high-κ oxides", "design": {"base": "Al", "second": "Si", "second_percent": 7, "third": "Hf", "third_percent": 17, "fourth": null, "fourth_percent": 0, "nitrogen": 8}, "nominal_atomic_percent": {"Al": 29.71, "Hf": 6.65, "N": 4.87, "O": 56.03, "Si": 2.74}, "method": "One cell of this glass, which learned potentials quenched from the melt and DFT then relaxed. One cell's values scatter about the glass's. Springs kept the hot anions from pairing. So fast a quench leaves more disorder than a real glass has, and the composition may really crystallise or unmix. VASP then calculated the cells in r²SCAN+rVV10 at one k-point, without spin. A cell counts as relaxed if no force is over 0.15 eV/Å. A learned potential proposes how the ions follow a strain or a field, and directions in which it slides are pinned. That can leave one cell's modulus a fifth too high. The moduli are Voigt's averages, an upper bound. Neighbours are counted within 1.32 times the cation's usual distance to its three nearest anions, and their means are over the cations. The mean bond length averages each kind of bond's median. The formation energy is from the elements' crystals and molecules, whose runs had their own cutoff and k-meshes, with no correction. The electrons' responses are plain r²SCAN's. The spectrum is of independent electrons on a finer mesh, with the empty bands raised by HSE06's shift. Tauc's line is fitted where α is 30,000 to 200,000 per cm, and no gap is given where it ends well below the cells' lowest transitions. The index is at 633 nm, from ε∞ in a finite field, with that spectrum's dispersion.", "check_against_measurements": {"summary": "Against measurements on dense films and bulk glasses of oxides and oxynitrides, this method's mean error, and its root-mean-square error in a change, were: density 1% low and 5% (45 cases); Young's modulus 18% low and 21% (29 cases); index 1% high and 3% (34 cases); dielectric constant κ 3% low and 37% (76 cases); Tauc gap 13% low and 23% (31 cases, and 1 with no value). Over amorphous materials of all sorts, they were 1% high and 2% for 50 bond lengths, and 1% high and 13% for 53 coordination numbers. No formation energy or thermal conductivity was compared.", "properties": {"density": {"bar": "met", "least_change_taken_as_resolved": "12%"}, "Young's modulus": {"bar": "missed, with an error in a change of 21% (23% among films), against a bar of 11% and 64% for predicting no change", "least_change_taken_as_resolved": "26%"}, "refractive index": {"bar": "missed, with an error in a change of 4.1% among films, against a bar of 3.5% and 19% for predicting no change", "least_change_taken_as_resolved": "7%"}, "dielectric constant κ": {"bar": "missed, with an error in a change of 37% (45% among films), against a bar of 15% and 90% for predicting no change", "least_change_taken_as_resolved": "57%"}, "Tauc gap": {"bar": "missed, with an error in a change of 23%, against a bar of 9% and 39% for predicting no change", "least_change_taken_as_resolved": "26%"}, "mean bond length": {"bar": "missed, with an error in a change of 2.7% among films, against a bar of 2% and 22% for predicting no change", "least_change_taken_as_resolved": "4%"}, "mean coordination number": {"bar": "missed, with an error in a change of 13% (15% among films), against a bar of 10% and 69% for predicting no change", "least_change_taken_as_resolved": "17%"}}}, "atoms_in_the_cell": {"Al": 31, "Hf": 7, "N": 5, "O": 59, "Si": 3}, "density_g_per_cm3": 4.397, "youngs_modulus_gpa": 153.009, "mean_coordination": 4.805, "mean_bond_length_angstrom": 1.866, "formation_energy_ev_per_atom": -3.12, "static_dielectric_constant": 9.498, "refractive_index": 1.775, "tauc_gap_ev": 5.034, "bulk_modulus_gpa": 120.246, "shear_modulus_gpa": 59.402, "electronic_dielectric_constant": 3.088, "hse06_gap_between_levels_at_gamma_ev": 4.667, "failures": [], "structure_from_the_learned_potential": {"cubic_cell_side_angstrom": 10.649, "positions_angstrom": {"Al": [[5.631, 7.609, 8.952], [2.72, 3.36, 2.139], [5.704, 4.616, 9.823], [6.859, 9.589, 5.681], [9.669, 5.272, 7.545], [1.559, 1.19, 4.184], [5.636, 1.284, 7.577], [1.007, 8.97, 8.085], [1.421, 8.62, 5.111], [3.33, 3.005, 5.277], [5.904, 10.478, 10.413], [7.577, 9.579, 8.369], [3.313, 9.652, 9.497], [4.541, 9.504, 6.578], [3.314, 2.43, 9.8], [1.395, 8.028, 0.524], [8.813, 4.484, 10.626], [9.203, 10.009, 0.539], [6.709, 5.892, 1.241], [5.769, 4.825, 4.239], [4.552, 7.624, 0.899], [8.652, 4.597, 3.271], [1.846, 0.71, 0.879], [9.473, 7.413, 1.842], [5.101, 7.718, 3.725], [9.059, 7.318, 9.676], [9.515, 0.065, 5.699], [2.559, 1.051, 7.642], [2.895, 9.739, 2.676], [9.506, 8.033, 6.559], [3.431, 5.929, 9.596]], "Hf": [[0.768, 5.808, 3.348], [7.415, 10.06, 2.723], [3.276, 6.65, 6.06], [10.1, 2.141, 1.39], [9.722, 2.998, 5.607], [6.45, 1.759, 4.708], [10.107, 1.261, 8.843]], "N": [[6.005, 0.957, 2.909], [4.838, 8.992, 10.185], [5.589, 0.281, 5.991], [1.765, 6.883, 4.695], [5.394, 6.322, 10.387]], "O": [[5.995, 8.715, 7.309], [3.967, 8.44, 2.546], [10.599, 1.285, 4.928], [7.506, 7.961, 9.097], [4.165, 8.358, 5.32], [9.332, 4.005, 1.678], [3.466, 10.106, 7.773], [0.919, 0.132, 7.886], [8.107, 3.028, 4.39], [4.148, 1.923, 8.199], [4.136, 6.848, 8.088], [4.592, 6.107, 4.431], [0.112, 0.593, 0.103], [9.313, 6.278, 3.219], [10.332, 4.186, 4.163], [1.937, 8.278, 6.778], [2.914, 4.351, 6.416], [8.579, 3.952, 7.121], [10.397, 9.141, 5.476], [0.588, 7.152, 1.841], [9.275, 1.345, 6.987], [9.294, 6.396, 6.319], [8.901, 10.417, 9.33], [6.337, 4.759, 8.246], [4.451, 3.134, 2.021], [1.837, 8.696, 9.547], [8.395, 6.463, 0.697], [9.587, 2.875, 10.04], [0.339, 4.167, 6.987], [4.986, 3.242, 4.688], [2.767, 0.63, 9.942], [3.459, 0.672, 2.109], [8.33, 9.42, 6.716], [1.961, 5.401, 8.639], [4.003, 4.107, 9.812], [2.564, 1.531, 5.914], [1.831, 9.571, 1.313], [10.019, 8.373, 0.109], [8.736, 0.869, 1.751], [2.9, 6.967, 0.339], [7.069, 4.291, 0.216], [5.184, 1.361, 0.279], [8.012, 0.165, 4.675], [6.468, 0.286, 8.774], [7.257, 9.842, 0.689], [2.03, 10.038, 4.185], [6.529, 2.58, 6.785], [0.905, 1.264, 2.456], [5.895, 7.204, 2.124], [9.427, 5.584, 9.258], [6.563, 8.732, 4.167], [2.39, 2.763, 3.821], [6.902, 4.928, 2.873], [9.108, 9.074, 2.29], [1.825, 2.659, 8.429], [2.016, 4.886, 2.237], [10.125, 8.089, 8.199], [6.717, 5.053, 5.669], [2.146, 2.557, 0.631]], "Si": [[1.828, 4.139, 7.682], [4.853, 1.584, 1.866], [6.959, 4.149, 6.944]]}}, "structure_relaxed_by_dft": {"cubic_cell_side_angstrom": 10.634, "positions_angstrom": {"Al": [[5.624, 7.6, 8.935], [2.722, 3.356, 2.137], [5.702, 4.602, 9.814], [6.839, 9.572, 5.675], [9.653, 5.263, 7.533], [1.555, 1.185, 4.188], [5.615, 1.281, 7.559], [0.999, 8.954, 8.061], [1.412, 8.605, 5.103], [3.324, 2.997, 5.274], [5.891, 10.478, 10.394], [7.572, 9.573, 8.361], [3.3, 9.634, 9.484], [4.526, 9.485, 6.563], [3.329, 2.413, 9.803], [1.395, 8.015, 0.519], [8.815, 4.483, 10.617], [9.199, 10.009, 0.535], [6.703, 5.876, 1.238], [5.754, 4.809, 4.223], [4.554, 7.617, 0.899], [8.64, 4.589, 3.282], [1.843, 0.71, 0.881], [9.458, 7.398, 1.836], [5.098, 7.7, 3.722], [9.05, 7.311, 9.657], [9.494, 0.07, 5.691], [2.546, 1.046, 7.642], [2.895, 9.728, 2.678], [9.469, 8.022, 6.541], [3.436, 5.92, 9.588]], "Hf": [[0.762, 5.797, 3.337], [7.409, 10.028, 2.717], [3.266, 6.635, 6.052], [10.09, 2.143, 1.394], [9.72, 2.996, 5.607], [6.449, 1.751, 4.697], [10.105, 1.276, 8.833]], "N": [[6.007, 0.956, 2.894], [4.834, 8.983, 10.169], [5.571, 0.282, 5.97], [1.753, 6.866, 4.692], [5.388, 6.311, 10.373]], "O": [[5.986, 8.71, 7.296], [3.977, 8.437, 2.538], [10.578, 1.282, 4.919], [7.494, 7.954, 9.087], [4.162, 8.337, 5.305], [9.334, 4.008, 1.683], [3.464, 10.096, 7.764], [0.915, 0.124, 7.873], [8.098, 3.035, 4.395], [4.131, 1.922, 8.188], [4.127, 6.839, 8.068], [4.579, 6.09, 4.418], [0.112, 0.595, 0.102], [9.29, 6.271, 3.215], [10.331, 4.179, 4.159], [1.943, 8.259, 6.766], [2.907, 4.342, 6.412], [8.565, 3.941, 7.116], [10.382, 9.136, 5.482], [0.584, 7.127, 1.822], [9.263, 1.343, 6.984], [9.262, 6.382, 6.305], [8.894, 10.414, 9.32], [6.325, 4.76, 8.235], [4.454, 3.144, 2.015], [1.826, 8.678, 9.527], [8.387, 6.45, 0.687], [9.59, 2.884, 10.028], [0.339, 4.164, 6.977], [4.978, 3.224, 4.682], [2.752, 0.623, 9.923], [3.457, 0.672, 2.098], [8.311, 9.424, 6.706], [1.958, 5.397, 8.64], [4.0, 4.097, 9.802], [2.545, 1.53, 5.913], [1.83, 9.556, 1.313], [10.0, 8.365, 0.112], [8.73, 0.865, 1.759], [2.902, 6.963, 0.342], [7.069, 4.28, 0.215], [5.157, 1.379, 0.259], [7.992, 0.173, 4.664], [6.457, 0.291, 8.754], [7.243, 9.844, 0.685], [2.033, 10.024, 4.187], [6.513, 2.571, 6.777], [0.906, 1.254, 2.456], [5.903, 7.199, 2.119], [9.423, 5.58, 9.244], [6.561, 8.706, 4.169], [2.399, 2.749, 3.812], [6.892, 4.911, 2.863], [9.105, 9.06, 2.291], [1.801, 2.647, 8.429], [2.032, 4.885, 2.237], [10.099, 8.079, 8.181], [6.694, 5.041, 5.657], [2.148, 2.552, 0.632]], "Si": [[1.823, 4.13, 7.684], [4.853, 1.59, 1.86], [6.946, 4.141, 6.934]]}}, "run_times": ["melt and quench on the learned potential PET-MAD-S 1.6 (with VASP's single points, to correct its pressure), 6 runs (97 to 105 atoms): 3,101 to 8,051 s each on 4 vCPUs (AMD EPYC, Intel Xeon).", "r²SCAN+rVV10 relaxation in VASP, 6 runs (97 to 105 atoms): 232 to 322 s each on 16 vCPUs (AMD EPYC, Intel Xeon).", "r²SCAN response to a field in VASP, 4 runs (97 to 105 atoms): 592 to 923 s each on 16 vCPUs (AMD EPYC, Intel Xeon).", "r²SCAN+rVV10 force constants in VASP, 4 runs (97 to 105 atoms): 379 to 662 s each on 16 vCPUs (AMD EPYC, Intel Xeon).", "r²SCAN+rVV10 elastic constants in VASP, 6 runs (97 to 105 atoms): 525 to 1,143 s each on 16 vCPUs (AMD EPYC, Intel Xeon).", "HSE06 levels in VASP, 4 runs (97 to 105 atoms): 107 to 154 s each on 16 vCPUs (AMD EPYC, Intel Xeon).", "r²SCAN optical spectrum in VASP, 4 runs (97 to 105 atoms): 232 to 688 s each on 16 vCPUs (AMD EPYC, Intel Xeon)."]}